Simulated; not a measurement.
{"formula": "LaCo4Ga6", "space_group": "P-6m2", "property": "magnetocrystalline anisotropy and orbital moments", "method": {"name": "r²SCAN with spin–orbit coupling, in the projected form, by second variation, summed by tetrahedra, without the spins' canting", "program": "dft", "known_error": "On 20 ferromagnetic metals in our tests, given their measured structures and orders, it had the measured easy direction for 16 and the anisotropy constant within a factor of two for 10, but another order can reverse its sign. r²SCAN has no unique form for spins that can tilt. On 60 random magnets with small cells, in the DFT code but with smearing, older PAW data and coarser k-meshes, the spin–orbit part in its multicollinear form, which we trust less, differed from the projected form's by a median of 21%, and had the other sign for 6."}, "notes": ["The anisotropy is for 0 K, and includes the dipolar energy. We haven't tested the orbital moments against measurements.", "The remaining notes are on the crystal's structure and ground state.", "r²SCAN puts the magnetic metals Cr, Fe and Co too low in energy beside many of their compounds, so one that has been made can seem unstable, most of all where that element is among its competing phases.", "r²SCAN can give a metal moments that are too large, or that the real one lacks, and can choose the wrong order."], "caution": "The crystal's structure or ground state is in some doubt; see the notes after the results.", "structure": {"cell": {"a": 6.929, "c": 4.038}, "sites": [["La", "1a", 0, 0, 0], ["Co", "1c", "1/3", "2/3", 0], ["Co", "3k", 0.7809, 0.2191, 0.5], ["Ga", "3j", 0.5309, 0.4691, 0], ["Ga", "3k", 0.2018, 0.7982, 0.5]], "relaxed_in": "r²SCAN", "starting_structure": "a calculated one from the Alexandria database"}, "values": {"anisotropy_constant_MJ_per_m3": 0.16, "anisotropy_energy_meV_per_magnetic_atom": 0.057, "easy_axis": "[120]", "hard_axis": "c", "direction_is_clear_of_the_k_point_error": true, "orbital_moments_μB": {"spins along [120]": {"Co1": 0.006, "Co2": 0.083}, "spins along a": {"Co1": 0.002, "Co2": 0.081}}}, "ground_state": {"method": "r²SCAN", "program": "dft", "energy_above_hull_meV_per_atom": 146, "magnetic_order": "antiferromagnetic"}, "notes_on_the_results": {"notes": ["In the calculated order, spins are parallel out to 2.37 Å, and opposed in all of the Co2–Co2 pairs at 4.04 Å and in 2/3 at 4.55 Å. An element's sites are numbered as they come in the structure. The real crystal's pattern can be another.", "Spin–orbit coupling is added to the collinear state by second variation. In r²SCAN the spin moments within atomic spheres are Co1 ±0.09; Co2 ±1.45 and ±1.28 μB.", "The easiest direction is [120]. Spins along a cost 0.057 meV per magnetic atom more, and along c, the hardest, 0.142. The barrier between the first two is K = 0.162 MJ/m³, to within about 0.011 from the k-points and how they are summed. The order has less symmetry than the crystal, and this is for the domain whose spins are reversed by the shortest step along [110] and kept by that along a.", "In meV per magnetic atom, the energy along a less that along [120] is made of +0.063 from spin–orbit coupling in second variation with smearing, −0.003 from removing the smearing and −0.003 from the dipolar fields between the atoms (without a sample's shape). Half the change in each element's spin–orbit energy is La +0.014, Co +0.056, Ga −0.008. That splits what two elements cause together equally between them, and would add up to the first part if second order were exact.", "Orbital moments are means over a site's atoms, projected on orthogonalised (Löwdin) atomic orbitals, in second variation, and positive where parallel to the atom's spin.", "The dipolar part is summed over the spin density of the run without spin–orbit coupling. It leaves out each atom's field on itself, taking an atom to be all the points that lie nearest to it.", "In its projected form, r²SCAN sees the spin density only along the direction that is being tested, so a tilt of the spins away from that direction has no exchange field. Symmetry lets the spins cant when they lie along some of these directions. The projected form leaves out the energy of that canting, which can exceed the whole anisotropy, and reverse its sign.", "The finest k-mesh has 1,080 points. The directions' energies are summed on it by tetrahedra, which have no smearing but converge more slowly with the k-mesh. The density, the spin and orbital moments and the elements' shares have a Gaussian smearing of 0.1 eV. The PAW data and the cutoff, of 561 eV, are the defaults of the DFT code.", "The remaining notes are on the crystal's structure and ground state.", "In its magnetic order, a distortion strains the crystal by up to 0.5% and shifts atoms by up to 0.05 Å, which is averaged out in the structure that is given."]}, "run_times": {"this_property": ["r²SCAN single point (22 atoms, 135 k-points, spin-polarised): 57 s on 16 vCPUs (Intel Xeon).", "NumPy and SciPy, dipolar sum over the spin density: 7 s on 16 vCPUs (Intel Xeon).", "r²SCAN single point with force-theorem magnetic anisotropy, continued from the converged state (22 atoms, 135 k-points, 1,080-point k-mesh for the non-self-consistent bands, spin-polarised): 14 min on 16 vCPUs (Intel Xeon).", "Together these used 3.9 vCPU-hours."]}}